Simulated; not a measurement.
{"formula": "CuH", "space_group": "P6_3mc", "property": "elastic stiffness", "method": {"name": "r²SCAN, from the stresses under strains of about 1% with the atoms relaxed, at 0 K", "program": "dft", "known_error": "In our tests of r²SCAN on semiconductors and insulators without moments, the bulk modulus was typically 6% from the measured one (167 crystals), and the shear modulus 4%, mostly too high (57)."}, "notes": ["The constants are the independent ones, in Voigt's notation, with x along a and y in the plane of a and b.", "The first three moduli are a polycrystal's, as Hill's means of Reuss's and Voigt's bounds, and they give the sound speeds and the Debye temperature. The hydrostatic bulk modulus is a single crystal's, in the limit of zero pressure. The minimum conductivity is Cahill's estimate of what vibrations alone would carry in the same solid fully disordered, at high temperature, and isn't the crystal's.", "An elastically stable crystal can still have unstable vibrations."], "caution": "The crystal's structure or ground state is in some doubt; see the notes after the results.", "values": {"bulk_modulus_GPa": 119, "shear_modulus_GPa": 36.6, "young_modulus_GPa": 99.7, "poisson_ratio": 0.36, "elastically_stable": true, "elastic_constants_GPa": {"C11": 167, "C12": 94.8, "C13": 94.4, "C33": 167, "C44": 37.3}, "density_g_per_cm3": 6.81, "hydrostatic_bulk_modulus_GPa": 119, "bulk_modulus_bounds_GPa": [119, 119], "shear_modulus_bounds_GPa": [36.6, 36.7], "universal_anisotropy_index": 0.01, "bulk_over_shear_modulus": 3.24, "young_moduli_along_x_y_z_GPa": [98.6, 98.6, 99.2], "linear_compressibilities_along_x_y_z_per_TPa": [2.81, 2.81, 2.81], "longitudinal_sound_speed_km_per_s": 4.96, "transverse_sound_speed_km_per_s": 2.32, "mean_sound_speed_km_per_s": 2.61, "debye_temperature_K": 391, "minimum_lattice_thermal_conductivity_W_per_m_K": 1.3}, "measured": ["The measured bulk modulus is 72 GPa, from a Murnaghan equation of state (quoted by Donnerer et al., The Journal of Chemical Physics, 2013).", "A bulk modulus that is fitted to volumes under pressure depends on how fast the fit lets it rise with pressure, and can be off by several per cent. At room temperature it also tends to lie below its value at 0 K.", "Measured: bulk modulus 72.5 GPa (298 K, DAC XRD compression).", "Measured: density 6.39 g/cm³ (wurtzite).", "Measured: density 6.38 g/cm³ (298 K)."], "structure": {"cell": {"a": 2.83, "c": 4.539}, "sites": [["Cu", "2b", "1/3", "2/3", 0], ["H", "2b", "1/3", "2/3", 0.3802]], "relaxed_in": "r²SCAN", "starting_structure": "a measured one from the Crystallography Open Database"}, "ground_state": {"method": "r²SCAN", "program": "dft", "energy_above_hull_meV_per_atom": 116, "magnetic_order": "none"}, "notes_on_the_results": {"notes": ["The remaining notes are on the crystal's structure and ground state.", "Its volume ends 6% smaller than in the measured structure from which it began, which is beyond the usual error.", "Learned potentials relaxed some other structures of this formula and put them higher, and DFT didn't calculate them, so one may still be lower.", "At its size, the gap in r²SCAN is typically 20 to 40% too narrow, by our tests, and can be under half the real one."]}, "run_times": {"this_property": ["r²SCAN relaxation in a fixed cell for the elastic constants, 2 runs (4 atoms, 2,025 k-points, 3 steps): 5 s each on 4 vCPUs (AMD EPYC).", "r²SCAN relaxation in a fixed cell for the elastic constants, 2 runs (4 atoms, 2,025 k-points, 3 steps): 6 to 7 s each on 16 vCPUs (AMD EPYC).", "Together these used 4.1 vCPU-minutes."]}}